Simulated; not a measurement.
{"formula": "PdF2", "space_group": "Pbca", "property": "band gap", "method": {"name": "HSE06, without phonons or spin–orbit coupling, but for the values that name the coupling", "program": "dft", "known_error": "We have no test on such crystals, and in our tests on nine compounds of Pd, Pt or Ir without moments, none an oxide, fluoride or chloride, HSE06 missed the measured gap by 0.3 eV on average, either way."}, "notes": ["If this gap lies between the filled and the empty d levels of Pd, excitations within that shell can absorb light far below it.", "HSE06's band edges were sought on its k-mesh, at points where the ground state's bands lie at or near their edges, and where its own levels pointed to a narrower gap. So a place that symmetry doesn't fix is usually taken from those bands, and is only rough.", "Coordinates of k are in the reciprocal axes of the conventional cell."], "caution": "The crystal's structure or ground state is in some doubt; see the notes after the results.", "values": {"band_gap_eV": 2.72, "gap_type": "indirect, but nearly direct", "valence_top_at": "Γ", "conduction_bottom_at": "near k = (0, 0, 0.33)", "least_direct_gap_eV": 2.74, "least_direct_gap_at": "Γ", "band_gap_with_spin_orbit_eV": 2.65}, "structure": {"cell": {"a": 4.445, "b": 5.364, "c": 7.014}, "sites": [["Pd", "4a", 0, 0, 0], ["F", "8c", 0.1643, 0.1917, 0.3829]], "relaxed_in": "r²SCAN", "starting_structure": "a calculated one from the Open Quantum Materials Database"}, "ground_state": {"method": "r²SCAN", "program": "dft", "energy_above_hull_meV_per_atom": 54, "band_gap_eV": 0.96, "magnetic_order": "none"}, "notes_on_the_results": {"notes": ["At their nearest, the two edges' k-points lie 0.30 Å⁻¹ apart.", "The gap with spin–orbit coupling is HSE06's, less the 0.07 eV that the coupling takes from the gap in r²SCAN on this structure.", "The remaining notes are on the crystal's structure and ground state.", "The crystal's relaxation moved far from the starting structure.", "The crystal lies 54 meV per atom above another structure of this formula, a measured one (COD 1008246) in space group Pa-3.", "Another structure of this formula, a measured one (COD 2310524) in space group P4_2/mnm, lies 52 meV per atom below the crystal."]}, "run_times": {"this_property": ["HSE06 single point with band energies (12 atoms, 108 k-points, bands at 7 k-points): 24 s on 16 vCPUs (AMD EPYC).", "r²SCAN+SOC single point with band energies (12 atoms, 90 k-points, with a search for the band edges over many further k-points): 10 s on 16 vCPUs (AMD EPYC).", "Together these used 9.1 vCPU-minutes.", "Of these, the runs added for a study of the band edges with spin–orbit coupling (methods run: r²SCAN+SOC) used 2.7 vCPU-minutes.", "A calculation may also rest on runs that weren't added for it."]}}